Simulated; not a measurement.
{"formula": "BaAg2S2", "space_group": "I4_1/amd", "property": "electronic permittivity and Born charges", "method": {"name": "HSE06 perturbation theory, with the ions held, on the structure from r²SCAN+rVV10", "program": "dft", "known_error": "In our tests of HSE06 on 19 crystals without moments, the electronic permittivity was typically 2% from the measured one, and at worst 35% too low."}, "notes": ["The indices and the reflectance, at normal incidence, hold well below the gap and above the vibrations, and the polarisability is by Clausius and Mossotti's relation. A single permittivity is a mean over directions, and the single index and the reflectance follow from the mean electronic permittivity. The principal indices are listed lowest first, and the birefringence is their spread.", "Tensors have x along a and y in the plane of a and b, and a Born tensor is that of the atom at its site's listed position, with a row for each direction of the field.", "The structure's stability wasn't tested in HSE06.", "The remaining notes are on the crystal's structure and ground state.", "r²SCAN+rVV10 puts Cu's and Ag's filled d levels too high, so such a compound's gap is typically 0.6 to 1.1 eV too narrow, and can close."], "caution": "Some of these results are doubtful; see the notes after them.", "structure": {"origin_choice": 2, "cell": {"a": 6.336, "c": 13.011}, "sites": [["Ag", "8c", 0, 0, 0], ["Ba", "4b", 0, 0.25, 0.375], ["S", "8e", 0, 0.25, 0.1359]], "relaxed_in": "r²SCAN+rVV10", "starting_structure": "a guess, made by putting other elements into another crystal's structure, and relaxing or resizing it with learned potentials"}, "values": {"electronic_permittivity": 5.17, "refractive_index": 2.27, "principal_refractive_indices": [2.262, 2.262, 2.296], "birefringence": 0.033, "reflectance_below_the_gap": 0.151, "electronic_polarisability_Å3_per_formula_unit": 18.1, "electronic_permittivity_tensor": [[5.12, 0, 0], [0, 5.12, 0], [0, 0, 5.27]], "born_charges_e": [{"site": "Ag", "mean": 0.59, "tensor": [[0.32, 0, 0], [0, 0.73, 0.38], [0, 0.19, 0.71]]}, {"site": "Ba", "mean": 2.83, "tensor": [[2.79, 0, 0], [0, 2.79, 0], [0, 0, 2.92]]}, {"site": "S", "mean": -2.0, "tensor": [[-2.16, 0, 0], [0, -1.68, 0], [0, 0, -2.17]]}]}, "ground_state": {"method": "r²SCAN+rVV10", "program": "dft", "energy_above_hull_meV_per_atom": 15, "magnetic_order": "none"}, "notes_on_the_results": {"notes": ["Those differ slightly, which adds to the error of any difference between the runs, and can by itself fail a check.", "The field's k-mesh was a little too coarse. So HSE06's response is corrected by two thirds of the change that r²SCAN shows from that mesh to a converged one, since HSE06's electronic permittivity changed by about that share in our tests. Uncorrected, the mean electronic permittivity is 5.06.", "The remaining notes are on the crystal's structure and ground state.", "The crystal lies 15 meV per atom above another structure of this formula, one from our own calculations in space group R-3."]}, "run_times": {"this_property": ["HSE06 single point (10 atoms, 16 k-points): 7 s on 16 vCPUs (AMD EPYC).", "HSE06 DFPT permittivity and Born charges with their ground state (10 atoms, 16 k-points): 4.7 min on 16 vCPUs (Intel Xeon).", "r²SCAN DFPT permittivity and Born charges with their ground state (10 atoms, 16 k-points): 42 s on 4 vCPUs (AMD EPYC).", "r²SCAN DFPT permittivity and Born charges with their ground state (10 atoms, 75 k-points, further k-points of its own for the field's response): 12 s on 16 vCPUs (AMD EPYC).", "Together these used 83 vCPU-minutes."]}}